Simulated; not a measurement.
{"formula": "CuCo2Br6", "space_group": "C2/c", "property": "Bader charges", "method": {"name": "r²SCAN+U+rVV10 (U = 2.3 eV on Co), with Bader's analysis of the density", "program": "our DFT code", "known_error": "In our tests on over 100 crystals, our DFT code's and VASP's mean charges of an element differed by 0.01 e in the median, and by about 0.3 e at most, in perchlorates, where our DFT code's match a calculation with all the electrons."}, "notes": ["Sites are numbered by element in the order of the structure's list, and are given only where an element's atoms differ by 0.05 e or more.", "A Bader charge is not an oxidation state: in a salt it's usually smaller, and in an alloy it also counts how the atoms share the space.", "Our own script averages the atoms' charges, and gives any maximum of the density on a bond between two like atoms of a non-metal or metalloid to those atoms.", "The remaining notes are on the crystal's structure and ground state.", "r²SCAN binds monovalent Cu in halides too weakly against divalent Cu and the metal, by 0.3 to 0.5 eV for each Cu atom in our tests against measurement. So it makes the real CuCl, CuBr and CuI unstable, and halides with less Cu too stable.", "r²SCAN+U+rVV10 can choose the wrong magnetic order, or give one to a crystal that really has none."], "caution": "The crystal's structure or ground state is in some doubt; see the notes after the results.", "structure": {"cell": {"a": 13.975, "b": 12.12, "c": 6.486, "beta": 114.46}, "sites": [["Cu", "4e", 0, 0.1797, 0.25], ["Co", "8f", 0.1958, 0.4087, 0.3224], ["Br", "8f", 0.1191, 0.0922, 0.5933], ["Br", "8f", 0.1194, 0.2454, 0.1025], ["Br", "8f", 0.1323, 0.4201, 0.6165]], "relaxed_in": "r²SCAN+U+rVV10 (U = 2.3 eV on Co)", "starting_structure": "a calculated one from the Alexandria database"}, "values": {"mean_charges_e": {"Cu": 0.81, "Co": 1.09, "Br": -0.5}, "charges_of_unlike_sites_e": {"Br1": -0.48, "Br2": -0.47, "Br3": -0.55}, "mean_basin_volumes_Å3": {"Cu": 13.5, "Co": 13.8, "Br": 34.8}}, "ground_state": {"method": "r²SCAN+U+rVV10", "program": "our DFT code", "energy_above_hull_meV_per_atom": 79, "magnetic_order": "antiferromagnetic"}, "notes_on_the_results": {"notes": ["The remaining notes are on the crystal's structure and ground state.", "The crystal's relaxation moved far from the starting structure.", "The crystal has moments on Cu, which has no U, and in our tests on such compounds the gap in r²SCAN+U+rVV10 was typically a third of HSE06's."]}, "run_times": {"this_property": ["Our DFT code, r²SCAN+U+rVV10 single point with Bader charges (18 atoms, 96 k-points, spin-polarised): 60 s on 16 vCPUs (AMD EPYC)."]}}